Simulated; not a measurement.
{"formula": "Zr5BiP2", "space_group": "I4/mcm", "property": "electric field gradients and quadrupole couplings", "method": {"name": "r²SCAN", "program": "dft", "known_error": "In our tests on 74 crystals, 83 quadrupole couplings of various elements lay typically 10% from the measured ones, and within 25% four times in five, though small ones can be far off."}, "notes": ["The gradients are for atoms at rest. Vzz is the tensor's principal value of largest size. A coupling is the size of eQVzz/h, for the isotope's tabulated quadrupole moment Q (Stone, IAEA, INDC(NDS)-0833, 2021, and for Bi arXiv:2503.19488). A site's number counts its element's sites in the structure's order. The gradients are calculated with harder PAW data than usual, which can change the gradients at elements other than Bi by about a tenth.", "Spin–orbit coupling is left out, which can move the gradients at and beside Bi. In our tests it moved some heavy elements' by next to nothing, and Bi's in Bi₂Se₃ by over half."], "caution": "Some of these results are doubtful; see the notes after them.", "values": {"sites": {"Zr1": {"Vzz_1e21_V_per_m2": 4.04, "asymmetry": 0.0, "isotope": "91Zr", "quadrupole_coupling_size_MHz": 17.2, "highest_NQR_line_MHz": 5.16}, "Zr2": {"Vzz_1e21_V_per_m2": -4.37, "asymmetry": 0.65, "isotope": "91Zr", "quadrupole_coupling_size_MHz": 18.6, "highest_NQR_line_MHz": 5.22}, "Bi": {"Vzz_1e21_V_per_m2": 13.4, "asymmetry": 0.0, "Vzz_axis": "along c (towards a neighbouring Zr)", "isotope": "209Bi", "quadrupole_coupling_size_MHz": 137, "highest_NQR_line_MHz": 22.8}, "P": {"Vzz_1e21_V_per_m2": 1.73, "asymmetry": 0.11}}}, "structure": {"cell": {"a": 7.083, "c": 12.721}, "sites": [["Zr", "4c", 0, 0, 0], ["Zr", "16l", 0.156, 0.656, 0.1366], ["Bi", "4a", 0, 0, 0.25], ["P", "8h", 0.3565, 0.8565, 0]], "relaxed_in": "r²SCAN", "starting_structure": "a guess, made by putting other elements into another crystal's structure, and relaxing or resizing it with learned potentials"}, "ground_state": {"method": "r²SCAN", "program": "dft", "energy_above_hull_meV_per_atom": 0, "magnetic_order": "none"}, "notes_on_the_results": {"notes": ["By Löwdin's projections, Bi's p orbital along the axis of Vzz holds 1.21 electrons, and the two across it 1.26 each on average. These counts move charge from anions to cations, so they compare only between sites with like neighbours, and to about 0.03 electron. In our tests an imbalance of under 0.2 electron followed the gradient poorly.", "At Zr1, Zr2 and P, a coarser mesh of k-points may change the gradient by up to a quarter, or by 0.04 × 10²¹ V/m² where it is small."]}, "run_times": {"this_property": ["r²SCAN single point with electric field gradients (16 atoms, 600 k-points, 800 eV cutoff): 26 s on 16 vCPUs (AMD EPYC).", "r²SCAN single point with electric field gradients (16 atoms, 288 k-points, 800 eV cutoff): 58 s on 4 vCPUs (AMD EPYC).", "r²SCAN single point (16 atoms, 288 k-points): 40 s on 4 vCPUs (AMD EPYC).", "Together these used 13 vCPU-minutes."]}}